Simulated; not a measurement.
{"formula": "HfZrAuZn", "space_group": "Amm2", "property": "orbital make-up of the electronic states", "method": {"name": "r²SCAN, with Löwdin's projections of the states", "program": "our DFT code", "known_error": "In our tests on 61 crystals, our DFT code and VASP agreed within 0.05 eV on a centre and 1 point on a share nine times in ten, but another choice of orbitals often changes a share by 10 to 60% of itself, and typically moves a centre by 0.1 eV, or by 0.3 for an early metal's d and 0.7 for a metal's p."}, "notes": ["Our DFT code projects the states on free atoms' orbitals, made orthogonal by Löwdin's method, and our own script averages over energy, so counts and shares are approximate.", "A shell's centre is the mean energy of the middle 80% of its filled states, over all its element's atoms, and its marks are the means around their 10% and 90% points. Its count includes its share of the bonds, so a formally empty shell has one too.", "In our tests against measurement (in arXiv:1505.05245 and arXiv:2007.11150), r²SCAN put the d states of Zn and Cd 1.6 to 3.2 eV too high.", "Energies are from the Fermi level, and states are counted down to −12 eV, or −17 for Hf 5d, Zr 4d and Zn 3d. A shell may have gaps between its marks, so its centre is a mean and needn't be a level. Weight in a distant band can pull a mark far out, and the centre too.", "Densities of states are of both spins, and are converged to about 5%, except beside narrow peaks and in dips. Those at the Fermi level are averaged over about 0.1 eV, so beside a steep edge they take in its tail.", "The rest of the states lies in shells that aren't named, such as most elements' outer s, or in no orbital, as between the atoms. Most metals' empty p shells aren't projected on, so their neighbours' counts and shares take in part of that weight.", "These states are calculated without spin–orbit coupling, which would split Au 5d and Hf 5d."], "structure": {"cell": {"a": 4.214, "b": 3.371, "c": 10.828}, "sites": [["Hf", "2a", 0, 0, 0], ["Zr", "2b", 0.5, 0, 0.3204], ["Au", "2b", 0.5, 0, 0.5905], ["Zn", "2a", 0, 0, 0.7381]], "relaxed_in": "r²SCAN", "starting_structure": "a calculated one from the Alexandria database"}, "values": {"filled_shells": {"Hf 5d": {"electrons_per_atom": 3.1, "centre_eV": -2.03, "lower_mark_eV": -5.9, "upper_mark_eV": -0.2}, "Zr 4d": {"electrons_per_atom": 3.3, "centre_eV": -1.66, "lower_mark_eV": -5.4, "upper_mark_eV": -0.2}, "Au 5d": {"electrons_per_atom": 9.5, "centre_eV": -5.5, "lower_mark_eV": -6.5, "upper_mark_eV": -4.3}, "Zn 3d": {"electrons_per_atom": 9.9, "centre_eV": -7.37, "lower_mark_eV": -7.5, "upper_mark_eV": -6.7}}, "states_at_the_fermi_level_per_eV_per_atom": 0.83, "mean_states_per_eV_per_atom_in_ranges_from_the_fermi_level": {"−1.5 to 0 eV": 0.8, "−0.3 to 0 eV": 0.97, "0 to 0.3 eV": 0.77, "0 to 1.5 eV": 0.72}, "shares_at_the_fermi_level_percent": {"Hf 5d": 38, "Zr 4d": 38, "Au 5d": 4, "Zn 3d": 1, "the rest": 19}, "states_at_the_fermi_level_per_eV_per_atom_of_its_element": {"Hf 5d": 1.27, "Zr 4d": 1.25, "Au 5d": 0.14, "Zn 3d": 0.023}}, "ground_state": {"method": "r²SCAN", "program": "our DFT code", "energy_above_hull_meV_per_atom": 71, "magnetic_order": "none"}, "notes_on_the_results": {"notes": ["Within 1.5 eV of the Fermi level the density of states, per eV and atom and averaged over about 0.1 eV, is highest (1.13) at −0.55 eV. It stays above half of that from −1.03 to +1.43 eV. Within 1.5 eV of the Fermi level it is lowest (0.50) at the upper end of that range."]}, "run_times": {"this_property": ["Our DFT code, r²SCAN single point with density of states (4 atoms, 1,089 k-points, 6,400-point k-mesh for the density of states): 28 s on 16 vCPUs (AMD EPYC)."]}}